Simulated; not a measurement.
{"material": "amorphous Al₀.₆La₀.₄O₁.₅ on 4H-SiC", "family": "amorphous insulators on GaN and silicon carbide", "design": {"channel": "4H-SiC", "host": "Al", "guest": "La", "share": 0.4, "nitrogen": 0}, "what": "one cell of amorphous Al₀.₆La₀.₄O₁.₅", "formula": "Al25La17O63", "method": "Quenched from the melt with the learned potential PET-MAD, which also gave the vibrations, and relaxed with its cell in r²SCAN (our DFT code). The gap with vibrations is from one snapshot, so its difference from the gap at rest is noisy. A gap is at Γ. It passes over one filled level for every 20 anions, and up to as many empty ones that are spread over fewer than ten atoms. The optical permittivity is from r²SCAN in VASP.", "check_against_measurements": {"summary": "Barriers for holes were compared with 18 photoemission values from three groups, mostly of simple oxides on GaN. A change of insulator within one group's values was 0.63 eV off, against 1.03 eV for predicting no change, but among the metal oxides alone it was hardly better than predicting no change. Barriers for electrons failed the same check (1.6 eV off, no better than no change), and oxynitrides, the interface's own dipole and the other properties are unchecked.", "properties": {"barrier for holes": {"bar": "missed, with an error in a change of 0.63 eV, where 0.5 was allowed and predicting no change gives 1.03", "least_change_taken_as_resolved": "0.65 eV"}}, "failed": {"barrier for electrons": "an error in a change of 1.63 eV, against a bar of 0.50 and 1.60 for predicting no change"}}, "known_limit": "Against 12 measured cases on GaN and SiC, ten of this method's conduction edges were within about 0.8 eV, as often high as low. MgO's was about 3 eV too low, and that of an oxide of Al and Ti 1.5 eV too high. So a change in the barrier for electrons between insulators was no better than predicting none.", "caveats": ["By our own rule, a cell is partly crystallised if its cations' strongest Bragg peak is over half a perfect crystal's. Glassy ones have 0.15 to 0.4 of it, and some lie between.", "The hybrid's gaps of these glasses can miss those of real films by about 2 eV either way. Silica's is 9.9 eV against a measured 8.9 (Afanas'ev and Stesmans, 2000), and MgO's barriers on GaN are 2.3 eV for holes and 0.1 for electrons, against a measured 1.2 and 2.8 (Supardan and colleagues, 2019)."], "quench_ps": 13.8, "partly_crystallised": false, "density_g_cm3": 4.542, "optical_permittivity_zz": 3.341, "gap_ev": {"r2scan": 4.089, "hse06": 5.155, "dielectric_dependent_pbe0": 6.344, "dielectric_dependent_pbe0_with_vibrations": 6.328}, "cations": {"Al": {"anions_around": 4.12, "median_bond_angstrom": 1.776}, "La": {"anions_around": 7.0, "median_bond_angstrom": 2.527}}, "largest_force_left_ev_angstrom": 0.066, "structure_from_learned_potential": {"lattice_angstrom": [[11.404, 0.0, 0.0], [0.0, 11.404, 0.0], [0.0, 0.0, 11.404]], "sites_fractional": [["Al", 0.1179, 0.2375, 0.2399], ["O", 0.0875, 0.936, 0.3687], ["O", 0.6882, 0.8377, 0.0533], ["Al", 0.6279, 0.0723, 0.3421], ["La", 0.8604, 0.6253, 0.5218], ["O", 0.6937, 0.1906, 0.4367], ["O", 0.4415, 0.6204, 0.665], ["La", 0.8496, 0.2818, 0.3441], ["O", 0.5572, 0.9569, 0.2378], ["O", 0.2741, 0.5039, 0.5244], ["O", 0.858, 0.5143, 0.3269], ["O", 0.7164, 0.9536, 0.787], ["O", 0.0313, 0.6149, 0.6653], ["O", 0.6391, 0.3885, 0.9691], ["La", 0.8838, 0.9313, 0.3314], ["Al", 0.4289, 0.808, 0.9093], ["La", 0.9611, 0.544, 0.8683], ["O", 0.167, 0.8012, 0.1857], ["Al", 0.2259, 0.5964, 0.4093], ["Al", 0.1778, 0.3185, 0.9771], ["O", 0.9685, 0.2309, 0.18], ["Al", 0.7505, 0.4517, 0.0615], ["Al", 0.9998, 0.1488, 0.055], ["La", 0.7108, 0.1951, 0.0623], ["O", 0.7396, 0.0981, 0.2344], ["O", 0.9609, 0.3549, 0.7461], ["O", 0.3958, 0.0352, 0.8501], ["Al", 0.4972, 0.3862, 0.0332], ["O", 0.0108, 0.8237, 0.8009], ["O", 0.2983, 0.5384, 0.2875], ["O", 0.7299, 0.7112, 0.8566], ["O", 0.1511, 0.9355, 0.9759], ["Al", 0.5547, 0.0149, 0.8207], ["Al", 0.0373, 0.7726, 0.6559], ["O", 0.7196, 0.3716, 0.191], ["La", 0.2936, 0.5689, 0.8605], ["O", 0.9473, 0.9013, 0.132], ["O", 0.0667, 0.3567, 0.3398], ["O", 0.3083, 0.0478, 0.5419], ["La", 0.3347, 0.084, 0.0369], ["Al", 0.0258, 0.2176, 0.7791], ["O", 0.1467, 0.2252, 0.6758], ["Al", 0.0965, 0.9273, 0.1198], ["Al", 0.6532, 0.7026, 0.9928], ["La", 0.0912, 0.4091, 0.5677], ["La", 0.3446, 0.188, 0.7323], ["O", 0.4828, 0.4831, 0.1558], ["Al", 0.3881, 0.6042, 0.1794], ["O", 0.0615, 0.2209, 0.9328], ["O", 0.5101, 0.6752, 0.9355], ["La", 0.6537, 0.563, 0.2876], ["Al", 0.337, 0.0758, 0.3929], ["Al", 0.4618, 0.8501, 0.303], ["Al", 0.1448, 0.8179, 0.8812], ["O", 0.1214, 0.0819, 0.139], ["O", 0.2894, 0.2336, 0.9142], ["O", 0.5199, 0.8569, 0.7886], ["O", 0.7089, 0.5964, 0.0861], ["O", 0.1677, 0.851, 0.6321], ["O", 0.7341, 0.7311, 0.3814], ["O", 0.6954, 0.9651, 0.4437], ["O", 0.8749, 0.4229, 0.9865], ["O", 0.2379, 0.1819, 0.3337], ["O", 0.2625, 0.7433, 0.4241], ["O", 0.7218, 0.2742, 0.6729], ["O", 0.6821, 0.7629, 0.6124], ["O", 0.5519, 0.1058, 0.6935], ["O", 0.4347, 0.8866, 0.0403], ["La", 0.5555, 0.2592, 0.5486], ["O", 0.1026, 0.6896, 0.9584], ["O", 0.8926, 0.3974, 0.5275], ["La", 0.8647, 0.9049, 0.9381], ["La", 0.3617, 0.8238, 0.6127], ["O", 0.4702, 0.2521, 0.1056], ["O", 0.9357, 0.8188, 0.5492], ["La", 0.7793, 0.0763, 0.6196], ["O", 0.3306, 0.9397, 0.31], ["O", 0.4448, 0.3851, 0.6707], ["O", 0.2931, 0.7833, 0.8373], ["O", 0.4782, 0.1402, 0.3721], ["O", 0.9217, 0.0951, 0.4553], ["O", 0.8727, 0.0946, 0.9914], ["O", 0.5123, 0.4554, 0.4461], ["Al", 0.149, 0.6633, 0.1037], ["Al", 0.8304, 0.3776, 0.6667], ["O", 0.4253, 0.4387, 0.9114], ["O", 0.0562, 0.5657, 0.1672], ["La", 0.589, 0.5087, 0.7904], ["O", 0.5932, 0.0476, 0.9776], ["Al", 0.2033, 0.848, 0.3307], ["O", 0.0728, 0.5773, 0.4192], ["Al", 0.0112, 0.5038, 0.296], ["Al", 0.4214, 0.5012, 0.5672], ["La", 0.3765, 0.3389, 0.2737], ["Al", 0.5753, 0.9331, 0.0849], ["O", 0.7775, 0.516, 0.7053], ["O", 0.1453, 0.4456, 0.9001], ["O", 0.2084, 0.3061, 0.1295], ["O", 0.9551, 0.0942, 0.7218], ["Al", 0.6508, 0.821, 0.4748], ["O", 0.4998, 0.829, 0.4509], ["O", 0.4789, 0.7132, 0.2359], ["La", 0.0904, 0.0344, 0.5566], ["Al", 0.6673, 0.8095, 0.7543], ["O", 0.2941, 0.6273, 0.0638]]}, "structure_after_r2scan": {"lattice_angstrom": [[11.741, 0.197, 0.084], [0.197, 11.453, 0.185], [0.084, 0.185, 11.002]], "sites_fractional": [["Al", 0.1296, 0.2564, 0.2532], ["O", 0.0887, 0.9439, 0.3649], ["O", 0.6956, 0.8464, 0.0557], ["Al", 0.6261, 0.0768, 0.3482], ["La", 0.8576, 0.6204, 0.5093], ["O", 0.6876, 0.1951, 0.4367], ["O", 0.4397, 0.5965, 0.6685], ["La", 0.8555, 0.2826, 0.3454], ["O", 0.5575, 0.9656, 0.244], ["O", 0.2537, 0.5335, 0.542], ["O", 0.8614, 0.5172, 0.3182], ["O", 0.7127, 0.9567, 0.7872], ["O", 0.0149, 0.5965, 0.659], ["O", 0.6506, 0.3996, 0.9742], ["La", 0.8869, 0.9381, 0.3243], ["Al", 0.4306, 0.8205, 0.9145], ["La", 0.9767, 0.5455, 0.8846], ["O", 0.1753, 0.8027, 0.1703], ["Al", 0.2132, 0.6122, 0.4096], ["Al", 0.1848, 0.3145, 0.9685], ["O", 0.9971, 0.2066, 0.2036], ["Al", 0.7549, 0.4557, 0.0732], ["Al", 0.0188, 0.1431, 0.0622], ["La", 0.7176, 0.1984, 0.0548], ["O", 0.7386, 0.0952, 0.2336], ["O", 0.9554, 0.3491, 0.7557], ["O", 0.3962, 0.0231, 0.8583], ["Al", 0.5087, 0.395, 0.0338], ["O", 0.9757, 0.7826, 0.8048], ["O", 0.2967, 0.5454, 0.2957], ["O", 0.7263, 0.7063, 0.8597], ["O", 0.1031, 0.9243, 0.9313], ["Al", 0.5505, 0.0174, 0.821], ["Al", 0.0174, 0.7521, 0.6555], ["O", 0.7198, 0.3682, 0.2028], ["La", 0.3034, 0.568, 0.8561], ["O", 0.9569, 0.9046, 0.1292], ["O", 0.0709, 0.3726, 0.34], ["O", 0.2961, 0.0182, 0.5453], ["La", 0.3533, 0.0965, 0.0508], ["Al", 0.0162, 0.2067, 0.7846], ["O", 0.1278, 0.2076, 0.6688], ["Al", 0.1002, 0.919, 0.0896], ["Al", 0.6561, 0.7127, 0.004], ["La", 0.0913, 0.4075, 0.5759], ["La", 0.3267, 0.1656, 0.7203], ["O", 0.4854, 0.487, 0.1615], ["Al", 0.3906, 0.6084, 0.186], ["O", 0.0717, 0.2215, 0.9335], ["O", 0.5166, 0.6881, 0.9484], ["La", 0.6427, 0.5632, 0.2976], ["Al", 0.338, 0.0738, 0.3994], ["Al", 0.4616, 0.8562, 0.2988], ["Al", 0.1413, 0.8087, 0.8416], ["O", 0.1473, 0.06, 0.1092], ["O", 0.3004, 0.2351, 0.9097], ["O", 0.5245, 0.8605, 0.7859], ["O", 0.7075, 0.5991, 0.0975], ["O", 0.1505, 0.8225, 0.6733], ["O", 0.7201, 0.7271, 0.3788], ["O", 0.6935, 0.9648, 0.4499], ["O", 0.8819, 0.4262, 0.0055], ["O", 0.2423, 0.1884, 0.3447], ["O", 0.2538, 0.7567, 0.4233], ["O", 0.7328, 0.2669, 0.6845], ["O", 0.6795, 0.7578, 0.6164], ["O", 0.5433, 0.1155, 0.694], ["O", 0.4461, 0.8918, 0.0535], ["La", 0.567, 0.2784, 0.5673], ["O", 0.1271, 0.6804, 0.9366], ["O", 0.8985, 0.3871, 0.5257], ["La", 0.8797, 0.9202, 0.9254], ["La", 0.3567, 0.8131, 0.6116], ["O", 0.477, 0.262, 0.1116], ["O", 0.9368, 0.8171, 0.5381], ["La", 0.7774, 0.0768, 0.6189], ["O", 0.3318, 0.9483, 0.3007], ["O", 0.3797, 0.3467, 0.6289], ["O", 0.3046, 0.7877, 0.8369], ["O", 0.4739, 0.1407, 0.3867], ["O", 0.9189, 0.0933, 0.4611], ["O", 0.8872, 0.1099, 0.0003], ["O", 0.4979, 0.4569, 0.4459], ["Al", 0.1607, 0.6638, 0.0927], ["Al", 0.8322, 0.3737, 0.6697], ["O", 0.4467, 0.4444, 0.8999], ["O", 0.0578, 0.5727, 0.1473], ["La", 0.603, 0.5441, 0.7956], ["O", 0.5914, 0.0583, 0.9767], ["Al", 0.205, 0.8627, 0.3166], ["O", 0.0652, 0.5944, 0.406], ["Al", 0.0108, 0.515, 0.2855], ["Al", 0.3962, 0.4901, 0.5657], ["La", 0.3854, 0.3412, 0.2846], ["Al", 0.5835, 0.9412, 0.0878], ["O", 0.7635, 0.5104, 0.6802], ["O", 0.1558, 0.4422, 0.8832], ["O", 0.2131, 0.3064, 0.1277], ["O", 0.9472, 0.0792, 0.7402], ["Al", 0.6458, 0.8223, 0.4758], ["O", 0.4971, 0.8347, 0.4547], ["O", 0.4767, 0.7139, 0.2442], ["La", 0.0792, 0.0191, 0.5617], ["Al", 0.6702, 0.8148, 0.7577], ["O", 0.3031, 0.6246, 0.0632]]}, "run_times": ["r²SCAN and HSE06 on the channel's crystal in our DFT code (8 atoms): 8 s on 16 vCPUs (Intel Xeon).", "melt, quench and vibrations of the glass with PET-MAD, 6 runs (105 atoms): 1,071 to 1,302 s each on 4 vCPUs (Intel Xeon).", "r²SCAN relaxation of the glass in our DFT code, 6 runs (105 atoms): 210 to 512 s each on 16 vCPUs (AMD EPYC, Intel Xeon).", "levels of the glass in our DFT code, once with HSE06 and twice with dielectric-dependent PBE0, 6 runs (105 atoms): 208 to 375 s each on 16 vCPUs (AMD EPYC).", "melt and quench of the insulator on the channel with PET-MAD, 10 runs (280 atoms): 1,265 to 1,733 s each on 16 vCPUs (AMD EPYC).", "r²SCAN relaxation of the stack in our DFT code, 10 runs (376 atoms): 306 to 637 s each on 16 vCPUs (Intel Xeon)."]}